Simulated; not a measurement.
{"formula": "Rb2EuGaSi4O12", "space_group": "C2/c", "property": "band gap", "method": {"name": "HSE06, without phonons or spin–orbit coupling", "program": "dft", "known_error": "We have no test on trivalent europium, whose empty 4f level may set the gap, and in our tests on three chalcogenides of divalent europium, whose gaps start from 4f levels, HSE06 was 1 to 1.5 eV narrower than the measured gap."}, "notes": ["HSE06 with spin–orbit coupling isn't set up here for magnets.", "Spin–orbit coupling, which is left out, splits a partly filled f shell, and may change this gap markedly.", "The remaining notes are on the crystal's structure and ground state.", "r²SCAN puts Eu's filled 4f levels too high, which narrows the gap of a compound of divalent Eu or closes it, and its volume can be 5% too small. It also binds trivalent Eu too weakly, by about 0.6 eV for each Eu atom beyond its usual error, in our test against measurement.", "r²SCAN can choose the wrong magnetic order, or give one to a crystal that really has none."], "caution": "The crystal's structure or ground state is in some doubt; see the notes after the results.", "structure": {"cell": {"a": 27.12, "b": 7.354, "c": 14.936, "beta": 123.51}, "sites": [["Rb", "8f", 0.0348, 0.237, 0.4544], ["Rb", "8f", 0.1917, 0.0039, 0.9647], ["Eu", "8f", 0.231, 0.2179, 0.7501], ["Ga", "8f", 0.0694, 0.1991, 0.7258], ["Si", "8f", 0.0625, 0.2694, 0.9229], ["Si", "8f", 0.1194, 0.1404, 0.1617], ["Si", "8f", 0.1618, 0.4753, 0.2961], ["Si", "8f", 0.167, 0.4713, 0.5082], ["O", "8f", 0.005, 0.3237, 0.6201], ["O", "8f", 0.0675, 0.1381, 0.8417], ["O", "8f", 0.0727, 0.0101, 0.1655], ["O", "8f", 0.0927, 0.1536, 0.0334], ["O", "8f", 0.0974, 0.4598, 0.9427], ["O", "8f", 0.1124, 0.3426, 0.201], ["O", "8f", 0.1395, 0.3143, 0.7717], ["O", "8f", 0.1717, 0.2946, 0.5755], ["O", "8f", 0.1754, 0.4035, 0.4113], ["O", "8f", 0.1871, 0.0767, 0.2287], ["O", "8f", 0.212, 0.3653, 0.0741], ["O", "8f", 0.2221, 0.4789, 0.3]], "relaxed_in": "r²SCAN", "starting_structure": "a measured one from the Crystallography Open Database"}, "values": {"band_gap_eV": 3.65, "gap_type": "direct", "valence_top_at": "Γ", "conduction_bottom_at": "Γ", "least_direct_gap_eV": 3.65, "band_gap_with_spin_orbit_eV": null}, "ground_state": {"method": "r²SCAN", "program": "dft", "energy_above_hull_meV_per_atom": 0, "band_gap_eV": 0.75, "magnetic_order": "ferromagnetic", "kind_of_order_is_decided_in_this_method": false}, "notes_on_the_results": {"notes": ["Both edges belong to the majority spin.", "The remaining notes are on the crystal's structure and ground state.", "Its Eu has a moment of about 6 μB, which marks it as trivalent, or nearly so. The real trivalent ion has no moment in its ground state, since its orbital moment, which is left out here, cancels its spin. r²SCAN also puts its one empty majority-spin 4f level at or just above the Fermi level, which closes any real gap or makes it far too narrow.", "The magnetic order is undecided, since the lowest states are too close to rank with confidence."]}, "run_times": {"this_property": ["HSE06 single point with band energies (80 atoms, 9 k-points, bands at 3 k-points, spin-polarised): 4.8 min on 32 vCPUs (Intel Xeon)."]}}